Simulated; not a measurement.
{"formula": "Ni12Sn3Sb", "space_group": "P4/mmm", "property": "Bader charges", "method": {"name": "r²SCAN, with Bader's analysis of the density", "program": "our DFT code", "known_error": "In our tests on over 100 crystals, our DFT code's and VASP's mean charges of an element differed by 0.01 e in the median, and by about 0.3 e at most, in perchlorates, where our DFT code's match a calculation with all the electrons."}, "notes": ["Sites are numbered by element in the order of the structure's list, and are given only where an element's atoms differ by 0.05 e or more.", "A Bader charge is not an oxidation state: in a salt it's usually smaller, and in an alloy it also counts how the atoms share the space.", "Our own script averages the atoms' charges, and gives any maximum of the density on a bond between two like atoms of a non-metal or metalloid to those atoms.", "Electrons between the atoms, as in an electride, count as an atom's unless the density has a maximum there.", "The values leave out spin–orbit coupling."], "values": {"mean_charges_e": {"Ni": -0.17, "Sn": 0.57, "Sb": 0.35}, "charges_of_unlike_sites_e": {"Ni1": -0.19, "Ni2": -0.12, "Ni3": -0.19, "Ni4": -0.19, "Ni5": -0.15}, "mean_basin_volumes_Å3": {"Ni": 11.7, "Sn": 14.8, "Sb": 16.0}}, "structure": {"cell": {"a": 3.689, "c": 14.746}, "sites": [["Ni", "1a", 0, 0, 0], ["Ni", "1b", 0, 0, 0.5], ["Ni", "2g", 0, 0, 0.2514], ["Ni", "4i", 0, 0.5, 0.1251], ["Ni", "4i", 0, 0.5, 0.3761], ["Sn", "1c", 0.5, 0.5, 0], ["Sn", "2h", 0.5, 0.5, 0.2491], ["Sb", "1d", 0.5, 0.5, 0.5]], "relaxed_in": "r²SCAN", "starting_structure": "a calculated one from the Alexandria database"}, "ground_state": {"method": "r²SCAN", "program": "our DFT code", "energy_above_hull_meV_per_atom": 5, "magnetic_order": "none"}, "run_times": {"this_property": ["Our DFT code, r²SCAN single point with Bader charges (16 atoms, 1,014 k-points): 32 s on 16 vCPUs (AMD EPYC)."]}}